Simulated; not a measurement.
{"formula": "Al5Sb3Se3", "space_group": "Pmm2", "property": "relaxed structure and formation energy", "method": {"name": "r²SCAN+rVV10", "program": "dft", "known_error": "On compounds with a large volume per atom in our tests, it missed measured formation enthalpies by 0.06 eV per atom and volumes by 1.7% on average. Its competing phases and elements may have used one too. Put on one zero, their energies agreed within 0.13 meV per atom in nine of ten, but about one magnetic run in fifty ended in another state."}, "notes": ["A learned potential took the relaxation's first steps, and DFT finished it. No distortion of lower symmetry was looked for, except any that an order of spins or orbitals brings, so the crystal may be unstable against one.", "The values with spin–orbit coupling rest on a further run, with no atom moved. All the others leave it out.", "The hull is built from a list of measured and predicted phases of these elements, in the same method. Most of those were relaxed by a learned potential and then loosely by DFT, which in a few left the potential's cell as it was.", "A label such as Al1 counts that element's sites, in the structure's order.", "The formation energy is relative to fcc Al, rhombohedral Sb and trigonal Se.", "Our list of phases has no other structure of this formula, so none was compared.", "Without spin–orbit coupling, a narrow gap in r²SCAN+rVV10 of a compound of Sb, Te, Hg or Tl can be too wide as well as too narrow."], "values": {"formation_energy_eV_per_atom": -0.535, "energy_above_hull_meV_per_atom": 48, "cohesive_energy_eV_per_atom": 3.74, "band_gap_eV": 1.07, "gap_is_direct": true, "least_direct_gap_eV": 1.07, "density_g_per_cm3": 3.98, "volume_Å3_per_atom": 27.98, "magnetic_order": "none", "formation_energy_with_spin_orbit_eV_per_atom": -0.533, "band_gap_with_spin_orbit_eV": 1.02, "least_direct_gap_with_spin_orbit_eV": 1.02, "dimensions_of_bonding": 3, "is_polar": true, "nearest_neighbours_Å": {"Al–Se": 2.32, "Al–Sb": 2.62}, "neighbours": {"Al1": "4 Sb (2 at 2.62 and 2 at 2.64 Å) [tetrahedron, angles 105 to 118°]", "Al2": "3 Se (1 at 2.32 and 2 at 2.51 Å) and 1 Sb at 2.65 Å [AlSe₃Sb tetrahedron, angles 105 to 111°]", "Al3": "1 Se at 2.42 Å and 3 Sb (2 at 2.62 and 1 at 2.66 Å) [AlSeSb₃ tetrahedron, angles 105 to 115°]", "Sb1 and Sb2": "4 Al at 2.62 to 2.66 Å [tetrahedron, angles 105 to 116°]", "Se1": "2 Al at 2.32 Å (107° apart)", "Se2": "3 Al (1 at 2.42 and 2 at 2.51 Å) [SeAl₃ trigonal pyramid]"}, "shortest_distances_of_other_pairs_Å": {"Al–Al": 3.72}, "lowest_mixture_of_other_formulas": [{"formula": "AlSb", "space_group": "F-43m", "share_of_atoms": 0.545, "formation_energy_eV_per_atom": -0.238, "structure_is_from": "the Materials Project"}, {"formula": "Al2Se3", "space_group": "Pnma", "share_of_atoms": 0.455, "formation_energy_eV_per_atom": -0.996, "structure_is_by_analogy": true}], "energy_above_that_mixture_meV_per_atom": 48}, "structure": {"cell": {"a": 4.148, "b": 12.417, "c": 5.975}, "sites": [["Al", "1a", 0, 0, 0], ["Al", "2g", 0, 0.3501, 0.0463], ["Al", "2h", 0.5, 0.1816, 0.5038], ["Sb", "1c", 0.5, 0, 0.2687], ["Sb", "2g", 0, 0.1823, 0.7712], ["Se", "1b", 0, 0.5, 0.8143], ["Se", "2h", 0.5, 0.3457, 0.284]], "relaxed_in": "r²SCAN+rVV10", "before_relaxation": {"source": "a calculated one from the Alexandria database", "space_group": "Pmm2", "cell": {"a": 4.203, "b": 12.579, "c": 6.095}, "sites": [["Al", "1a", 0, 0, 0], ["Al", "2g", 0, 0.3481, 0.0471], ["Al", "2h", 0.5, 0.1802, 0.5037], ["Sb", "1c", 0.5, 0, 0.2665], ["Sb", "2g", 0, 0.1816, 0.7693], ["Se", "1b", 0, 0.5, 0.8246], ["Se", "2h", 0.5, 0.3427, 0.282]]}}, "notes_on_the_results": {"notes": ["Through its 3 Se, Al2 shares corners with 5 Al (Al–Se–Al 107 to 111°). Through its 1 Se, Al3 shares corners with 2 Al (Al–Se–Al 109°). That count leaves out Sb.", "The Al₂Se₃ in the mixture lies 5 meV per atom below a measured form, which is in space group Cc (COD 2310488).", "No moments survive from a start with parallel spins.", "The band gap is direct, at Γ."]}, "run_times": {"relaxation_and_ground_state": ["The learned potential PET-MAD, first guess at the structure, which DFT may not use (11 atoms): 14 s on 4 vCPUs (AMD EPYC).", "r²SCAN+rVV10 single point, 3 runs (11 atoms): from 9 s (24 k-points) to 28 s (150 k-points) on 4 vCPUs (AMD EPYC), summing to 57 s.", "r²SCAN+rVV10 relaxation (11 atoms, 30 k-points, 5 steps): 22 s on 4 vCPUs (AMD EPYC).", "r²SCAN+rVV10 single point with band energies (11 atoms, 32 k-points, bands at 72 k-points): 12 s on 16 vCPUs (AMD EPYC).", "r²SCAN+rVV10 single point with band energies (11 atoms, 32 k-points, bands at 4 k-points): 14 s on 4 vCPUs (AMD EPYC).", "r²SCAN+rVV10+SOC single point with band energies (11 atoms, 24 k-points, bands at 9 k-points): 14 s on 16 vCPUs (AMD EPYC).", "Together these used 14 vCPU-minutes."]}}